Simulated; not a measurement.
{"material": "amorphous Si₆₅H₃₅ at 1.802 g/cm³", "family": "covalent amorphous films", "design": {"base": "Si", "second": "H", "second_percent": 35, "third": null, "third_percent": 0, "fourth": null, "fourth_percent": 0, "packing": 84}, "nominal_atomic_percent": {"H": 35.0, "Si": 65.0}, "method": "One cell of this glass, which learned potentials quenched from the melt and DFT then relaxed. One cell's values scatter about the glass's. Springs hindered gas molecules from forming while it was hot, and where there is Si they also hinder any O from bonding to C or H. The density is an input. So fast a quench leaves far more dangling bonds than a real film has, and the composition may really crystallise or unmix. VASP then calculated the cells in r²SCAN+rVV10 at one k-point, without spin. A cell counts as relaxed if no force is over 0.15 eV/Å. A learned potential proposes how the ions follow a strain or a field, and directions in which it slides are pinned. That can leave one cell's modulus a fifth too high. The moduli are Voigt's averages, an upper bound. Neighbours are counted within 0.4 Å of the sum of their covalent radii but not across four-membered rings, and their means are over the atoms other than hydrogen. The mean bond length averages each kind of bond's median, and leaves out bonds to hydrogen. The formation energy is from the elements' crystals and molecules, whose runs had their own cutoff and k-meshes, with no correction. The electrons' responses are plain r²SCAN's. The spectrum is of independent electrons on a finer mesh, with the empty bands raised by HSE06's shift. The index is at 633 nm, from ε∞ in a finite field, with that spectrum's dispersion. A defect's absorption can pull a cell's index below √ε∞.", "check_against_measurements": {"summary": "Against measurements on deposited films, at their measured densities, this method's mean error, and its root-mean-square error in a change, were: Young's modulus 15% high and 31% (9 cases, and 4 with no value); index 31% high and 76% (10 cases, and 7 with no value); dielectric constant κ 4% low and 23% (13 cases, and 1 with no value). Over amorphous materials of all sorts, they were 1% high and 2% for 50 bond lengths, and 1% high and 13% for 53 coordination numbers. The index did no better than predicting no change. No formation energy or thermal conductivity was compared.", "properties": {"Young's modulus": {"bar": "missed, with an error in a change of 31%, against a bar of 22% and 143% for predicting no change", "least_change_taken_as_resolved": "37%"}, "dielectric constant κ": {"bar": "missed, with an error in a change of 23%, against a bar of 15% and 40% for predicting no change", "least_change_taken_as_resolved": "27%"}, "mean bond length": {"bar": "missed, with an error in a change of 2.7% among films, against a bar of 2% and 22% for predicting no change", "least_change_taken_as_resolved": "4%"}, "mean coordination number": {"bar": "missed, with an error in a change of 13% (15% among films), against a bar of 10% and 69% for predicting no change", "least_change_taken_as_resolved": "17%"}}, "failed": {"refractive index": "an error in a change of 76%, against a bar of 3.5% and 18% for predicting no change"}}, "atoms_in_the_cell": {"H": 46, "Si": 86}, "density_g_per_cm3": 1.802, "youngs_modulus_gpa": 56.695, "mean_coordination": 3.965, "mean_bond_length_angstrom": 2.36, "formation_energy_ev_per_atom": 0.212, "pressure_gpa": -0.778, "bulk_modulus_gpa": 32.751, "shear_modulus_gpa": 23.399, "failures": [], "structure_from_the_learned_potential": {"cubic_cell_side_angstrom": 13.139, "positions_angstrom": {"H": [[2.724, 4.778, 10.063], [5.443, 4.041, 2.231], [6.051, 4.848, 10.846], [2.384, 3.004, 12.395], [11.579, 1.569, 8.786], [10.75, 5.34, 11.274], [5.178, 12.771, 2.165], [0.035, 5.856, 10.041], [2.358, 0.223, 3.963], [7.425, 1.07, 1.014], [3.098, 12.474, 8.132], [4.345, 4.65, 7.708], [7.323, 2.286, 7.784], [7.948, 2.97, 10.473], [1.285, 9.418, 10.195], [8.508, 7.814, 11.28], [0.321, 12.821, 11.478], [11.386, 8.931, 3.151], [7.667, 2.804, 12.834], [3.057, 2.629, 2.926], [2.425, 5.719, 4.751], [9.592, 10.273, 2.401], [7.531, 4.177, 3.252], [2.684, 7.137, 9.647], [6.547, 12.418, 8.028], [3.885, 2.706, 9.07], [4.853, 12.482, 4.608], [3.432, 8.886, 8.502], [8.052, 4.926, 1.113], [0.601, 9.957, 12.601], [6.123, 5.818, 0.935], [2.695, 2.376, 5.033], [4.061, 0.609, 10.715], [9.195, 1.563, 8.835], [8.206, 12.751, 10.807], [3.468, 0.576, 6.225], [10.76, 1.299, 6.038], [8.764, 4.711, 9.389], [2.123, 9.134, 11.526], [3.511, 5.026, 2.884], [4.582, 3.902, 12.749], [6.106, 11.522, 0.092], [1.185, 1.057, 9.755], [0.645, 2.844, 8.719], [0.007, 2.971, 11.642], [6.463, 6.712, 8.096]], "Si": [[1.13, 12.783, 10.219], [4.859, 9.284, 8.685], [3.372, 6.878, 4.725], [11.562, 7.811, 12.705], [7.668, 11.934, 3.216], [2.988, 11.78, 0.102], [9.686, 2.078, 3.16], [0.085, 5.771, 8.549], [11.856, 1.192, 3.269], [3.723, 7.763, 0.588], [3.272, 9.591, 12.331], [3.516, 10.43, 5.706], [6.463, 8.507, 4.572], [11.97, 11.704, 1.088], [2.651, 12.351, 6.713], [0.135, 6.344, 0.768], [8.66, 11.641, 11.71], [8.76, 8.099, 4.658], [9.94, 8.881, 2.797], [5.634, 9.87, 6.476], [11.349, 8.488, 10.356], [4.801, 10.511, 10.731], [11.399, 4.77, 7.431], [8.24, 8.446, 9.944], [9.239, 5.813, 4.728], [13.115, 2.004, 1.417], [3.25, 10.532, 3.381], [10.533, 11.806, 8.65], [9.817, 8.875, 6.631], [3.495, 3.436, 7.836], [5.911, 2.185, 4.898], [0.335, 8.939, 4.433], [3.089, 6.104, 10.635], [12.776, 9.578, 0.521], [12.797, 3.418, 6.058], [2.762, 3.919, 2.255], [0.985, 12.875, 1.126], [9.284, 11.159, 6.752], [10.395, 0.873, 9.371], [5.826, 6.991, 0.072], [10.376, 4.373, 12.352], [4.693, 11.402, 1.812], [6.963, 11.782, 6.739], [3.154, 4.03, 0.008], [0.486, 4.299, 2.096], [2.975, 8.255, 2.726], [8.557, 0.46, 1.767], [6.258, 12.964, 4.757], [11.432, 6.114, 5.511], [1.665, 12.232, 3.262], [5.713, 6.205, 4.911], [3.42, 12.429, 11.025], [9.261, 1.342, 5.317], [9.464, 5.392, 1.093], [9.478, 12.144, 4.662], [3.845, 2.159, 5.943], [2.257, 6.184, 12.792], [10.018, 12.694, 0.129], [11.985, 8.267, 6.04], [12.013, 2.663, 12.564], [9.525, 7.724, 0.822], [2.146, 8.491, 5.93], [6.701, 10.564, 12.224], [1.198, 3.88, 7.793], [5.432, 6.195, 11.019], [0.133, 9.361, 9.273], [0.329, 12.43, 6.511], [12.899, 11.583, 8.633], [9.236, 5.349, 8.129], [7.313, 8.739, 0.525], [0.682, 8.207, 2.207], [9.747, 10.25, 10.239], [10.148, 4.387, 3.106], [10.392, 1.232, 11.693], [0.546, 7.872, 7.583], [7.702, 5.114, 6.324], [7.603, 2.739, 6.39], [0.04, 11.231, 4.542], [9.87, 7.545, 8.629], [6.082, 4.187, 3.561], [6.197, 7.549, 9.307], [6.523, 9.914, 2.49], [12.35, 4.555, 4.02], [8.687, 2.85, 11.756], [11.418, 12.05, 3.34], [12.399, 1.228, 5.587]]}}, "structure_relaxed_by_dft": {"cubic_cell_side_angstrom": 13.139, "positions_angstrom": {"H": [[2.763, 4.826, 10.01], [5.399, 4.033, 2.21], [6.037, 4.857, 10.857], [2.394, 3.004, 12.385], [11.593, 1.593, 8.748], [10.744, 5.381, 11.224], [5.149, 12.781, 2.236], [0.05, 5.861, 10.056], [2.624, 0.079, 3.966], [7.384, 1.027, 0.983], [3.162, 12.33, 8.188], [4.299, 4.624, 7.436], [7.175, 2.272, 7.777], [7.959, 2.93, 10.461], [1.316, 9.474, 10.195], [8.534, 7.822, 11.279], [0.275, 12.331, 11.593], [11.414, 8.516, 3.137], [7.741, 2.765, 12.845], [3.039, 2.802, 3.081], [2.359, 5.696, 4.764], [9.861, 10.237, 2.538], [7.51, 4.054, 3.275], [2.708, 7.203, 9.648], [6.544, 12.426, 8.034], [3.907, 2.804, 8.994], [4.853, 12.405, 4.619], [3.451, 8.914, 8.434], [8.027, 4.937, 1.043], [0.656, 9.968, 12.635], [6.113, 5.852, 0.989], [2.484, 2.04, 5.059], [3.989, 0.623, 10.658], [9.191, 1.578, 8.832], [8.235, 12.841, 10.869], [3.63, 0.481, 6.388], [10.483, 1.734, 6.173], [8.687, 4.768, 9.387], [2.123, 9.107, 11.541], [3.488, 5.175, 2.783], [4.586, 3.955, 12.758], [6.094, 11.574, 0.052], [0.992, 1.018, 10.228], [0.641, 2.785, 8.622], [0.036, 3.015, 11.561], [6.476, 6.663, 8.158]], "Si": [[1.049, 12.667, 10.354], [4.881, 9.291, 8.665], [3.335, 6.838, 4.735], [11.562, 7.869, 12.694], [7.712, 11.948, 3.235], [2.992, 11.813, 0.126], [9.64, 2.1, 3.161], [0.049, 5.75, 8.559], [11.844, 1.279, 3.259], [3.713, 7.772, 0.597], [3.255, 9.615, 12.352], [3.573, 10.389, 5.677], [6.475, 8.498, 4.55], [11.98, 11.727, 1.159], [2.682, 12.251, 6.77], [0.115, 6.355, 0.753], [8.68, 11.681, 11.721], [8.762, 8.064, 4.66], [9.982, 8.775, 2.807], [5.691, 9.867, 6.46], [11.363, 8.539, 10.334], [4.789, 10.514, 10.723], [11.36, 4.723, 7.454], [8.246, 8.468, 9.949], [9.222, 5.781, 4.733], [13.068, 2.035, 1.376], [3.245, 10.489, 3.361], [10.55, 11.825, 8.634], [9.832, 8.886, 6.609], [3.426, 3.447, 7.739], [5.794, 2.145, 4.882], [0.343, 8.95, 4.444], [3.086, 6.144, 10.627], [12.803, 9.613, 0.542], [12.71, 3.328, 6.026], [2.728, 4.009, 2.267], [0.993, 12.923, 1.174], [9.312, 11.176, 6.742], [10.412, 0.895, 9.343], [5.821, 7.008, 0.097], [10.382, 4.394, 12.291], [4.708, 11.409, 1.831], [6.992, 11.817, 6.738], [3.151, 4.033, 0.015], [0.442, 4.316, 2.096], [2.974, 8.218, 2.741], [8.537, 0.488, 1.761], [6.238, 12.951, 4.744], [11.397, 6.089, 5.547], [1.693, 12.24, 3.31], [5.694, 6.173, 4.904], [3.401, 12.434, 11.024], [9.25, 1.457, 5.373], [9.445, 5.404, 1.032], [9.509, 12.247, 4.703], [3.722, 2.033, 5.908], [2.246, 6.191, 12.782], [10.044, 12.703, 0.161], [11.99, 8.253, 6.039], [12.039, 2.694, 12.482], [9.499, 7.748, 0.777], [2.159, 8.49, 5.948], [6.702, 10.606, 12.201], [1.137, 3.887, 7.725], [5.425, 6.208, 11.048], [0.162, 9.401, 9.265], [0.389, 12.538, 6.492], [12.92, 11.62, 8.593], [9.201, 5.37, 8.123], [7.309, 8.776, 0.496], [0.672, 8.209, 2.215], [9.733, 10.287, 10.227], [10.102, 4.398, 3.058], [10.434, 1.209, 11.677], [0.544, 7.864, 7.604], [7.666, 5.081, 6.307], [7.469, 2.703, 6.376], [0.061, 11.25, 4.589], [9.867, 7.57, 8.613], [6.048, 4.133, 3.542], [6.203, 7.554, 9.33], [6.541, 9.951, 2.487], [12.288, 4.539, 4.017], [8.725, 2.823, 11.731], [11.454, 12.131, 3.403], [0.101, 1.334, 5.141]]}}, "run_times": ["melt and quenches on learned NEPs in LAMMPS, and an anneal on PET-MAD-S 1.6, 6 runs (131 to 132 atoms): 7,900 to 14,674 s each on 4 vCPUs (AMD EPYC).", "r²SCAN+rVV10 relaxation in VASP, 5 runs (131 to 132 atoms): 309 to 1,299 s each on 16 vCPUs (AMD EPYC).", "r²SCAN response to a field in VASP, with no result, 2 runs: 56 to 84 s each on 16 vCPUs (AMD EPYC).", "r²SCAN+rVV10 elastic constants in VASP, 5 runs (131 to 132 atoms): 630 to 1,256 s each on 16 vCPUs (AMD EPYC, Intel Xeon).", "HSE06 levels in VASP, 4 runs (131 to 132 atoms): 69 to 511 s each on 16 vCPUs (AMD EPYC).", "r²SCAN optical spectrum in VASP, 4 runs (131 to 132 atoms): 286 to 590 s each on 16 vCPUs (AMD EPYC).", "r²SCAN response to a field in VASP, 2 runs (131 to 132 atoms): 1,019 to 1,522 s each on 16 vCPUs (AMD EPYC).", "r²SCAN+rVV10 force constants in VASP, 2 runs (131 to 132 atoms): 576 to 624 s each on 16 vCPUs (AMD EPYC).", "r²SCAN response to a field in VASP (again, by damped steps, as the Born charges had missed their sum rule) (132 atoms): 4,762 s on 16 vCPUs (AMD EPYC)."]}